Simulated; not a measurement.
{"formula": "Ba3S4I2", "space_group": "C2/c", "property": "orbital make-up of the electronic states", "method": {"name": "r²SCAN+rVV10, with Löwdin's projections of the states", "program": "our DFT code", "known_error": "In our tests on 61 crystals, our DFT code and VASP agreed within 0.05 eV on a centre and 1 point on a share nine times in ten, but another choice of orbitals often changes a share by 10 to 60% of itself, and typically moves a centre by 0.1 eV, or by 0.3 for an early metal's d and 0.7 for a metal's p."}, "notes": ["Our DFT code projects the states on free atoms' orbitals, made orthogonal by Löwdin's method, and our own script averages over energy, so counts and shares are approximate.", "A shell's centre is the mean energy of the middle 80% of its filled states, over all its element's atoms, and its marks are the means around their 10% and 90% points. Its count includes its share of the bonds, so a formally empty shell has one too.", "Energies are from the valence-band top, and states are counted down to −17 eV. A shell may have gaps between its marks, so its centre is a mean and needn't be a level. Weight in a distant band can pull a mark far out, and the centre too.", "The shares of the highest filled and the lowest empty state are means over any states that are degenerate with them. Those within 0.3 eV can differ, since a flatter band nearby can outweigh that state.", "The rest of the states lies in shells that aren't named, such as most elements' outer s, or in no orbital, as between the atoms. Most metals' empty p shells aren't projected on, so their neighbours' counts and shares take in part of that weight.", "The empty d shell of Ba is projected on for the shares, and not for the counts.", "The d shell of Ba is wide enough to take in part of the neighbours' states, so its weight in the filled states can be too high.", "These states are calculated without spin–orbit coupling, which would split Ba 5p and I 5p.", "The remaining notes are on the crystal's structure and ground state.", "The gap in r²SCAN+rVV10 is typically 20 to 30% too narrow, by our tests."], "values": {"filled_shells": {"Ba 5p": {"electrons_per_atom": 6.0, "centre_eV": -12.37, "lower_mark_eV": -12.9, "upper_mark_eV": -11.6}, "S 3p": {"electrons_per_atom": 4.8, "centre_eV": -2.36, "lower_mark_eV": null, "upper_mark_eV": -0.3}, "I 5p": {"electrons_per_atom": 5.7, "centre_eV": -2.09, "lower_mark_eV": -3.0, "upper_mark_eV": -1.5}}, "shares_within_0.3_eV_of_the_valence_band_top_percent": {"S 3p": 86, "Ba 5d": 8, "I 5p": 3, "the rest": 3}, "shares_within_0.3_eV_of_the_conduction_band_bottom_percent": {"S 3p": 52, "Ba 5d": 27, "I 5p": 1, "the rest": 19}, "shares_of_the_highest_filled_state_percent": {"S 3p": 92, "Ba 5d": 3, "I 5p": 1, "the rest": 4}, "shares_of_the_lowest_empty_state_percent": {"S 3p": 49, "Ba 5d": 29, "I 5p": 1, "the rest": 21}}, "structure": {"cell": {"a": 14.568, "b": 10.126, "c": 8.216, "beta": 101.91}, "sites": [["Ba", "4e", 0, 0.1776, 0.25], ["Ba", "8f", 0.1725, 0.4114, 0.7408], ["S", "8f", 0.0335, 0.4078, 0.9959], ["S", "8f", 0.2014, 0.2901, 0.4001], ["I", "8f", 0.1328, 0.0983, 0.9239]], "relaxed_in": "r²SCAN+rVV10", "starting_structure": "a calculated one from the Open Quantum Materials Database"}, "ground_state": {"method": "r²SCAN+rVV10", "program": "our DFT code", "energy_above_hull_meV_per_atom": 0, "magnetic_order": "none"}, "notes_on_the_results": {"notes": ["Part of S 3p lies far down, among the s bands, which pull its lower mark down to −5.8 eV, so that isn't given as a value.", "The highest energy at which Ba 5p holds most of the states is −11.59 eV, and the next band begins 1.30 eV above that."]}, "run_times": {"this_property": ["Our DFT code, r²SCAN+rVV10 single point with density of states, 2 runs (18 atoms, 3×3×3 k-mesh, 7×7×7 k-mesh for the density of states): 48 to 49 s each on 16 vCPUs (AMD EPYC).", "Of these, the runs added for the analysis of the shells (methods run: r²SCAN+rVV10) used 13 vCPU-minutes.", "Of these, the runs added for the analysis of the band edges (methods run: r²SCAN+rVV10) used 13 vCPU-minutes.", "A calculation may also rest on runs that weren't added for it."]}}